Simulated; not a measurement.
{"formula": "ZrCr2", "space_group": "Fd-3m", "property": "stiffness", "units": {"bulk modulus": "GPa", "isotropic shear modulus": "GPa", "isotropic Young's modulus": "GPa", "elastic constant C₁₁": "GPa", "elastic constant C₁₂": "GPa", "elastic constant C₁₃": "GPa", "elastic constant C₃₃": "GPa", "elastic constant C₄₄": "GPa", "elastic constant C₆₆": "GPa"}, "notes": ["The starting structure is a measured one from the Crystallography Open Database, with 6 atoms in the primitive cell.", "Each ground state has the lowest of a few collinear magnetic orders, which needn't be the real crystal's.", "A method without structure_from relaxed the crystal itself. Its time sums all of its runs on this crystal, with any search of magnetic orders. A method with structure_from starts from that ground state, whose runs its time leaves out, and so does one with relaxed_again_from, which then relaxes the crystal by its own method. Runs on elements and free atoms, which many crystals share, are mostly left out too. Machines differ, so like runs' times can differ severalfold. K-points are counted before symmetry."], "calculated": {"learned potentials": [{"method": "PET-OMat, Reuss's bound at 300 K, on a structure that the potential relaxed and DFT didn't", "program": "the learned potential PET-OMat", "relaxed_again_from": "r²SCAN", "calculation": "quasi-harmonic phonons in a learned potential", "values": {"bulk modulus": 163}, "details": {"bulk modulus": "and 165.9 at 0 K without vibrations"}, "vCPU_hours": 0.048, "longest_run": "The learned potential PET-OMat, relaxation, and quasi-harmonic phonons in supercells (6-atom unit cell): 34 s on 4 vCPUs (Intel Xeon)"}], "the local density approximation": [{"method": "LDA", "program": "our DFT code", "structure_from": "LDA", "calculation": "small strains", "values": {"bulk modulus": 205, "isotropic shear modulus": 52.7, "isotropic Young's modulus": 146, "isotropic Poisson's ratio": 0.382, "elastic constant C₁₁": 272, "elastic constant C₁₂": 172, "elastic constant C₁₃": 172, "elastic constant C₃₃": 272, "elastic constant C₄₄": 54.6, "elastic constant C₆₆": 54.6}, "vCPU_hours": 0.16, "longest_run": "Our DFT code, LDA relaxation in a fixed cell for the elastic constants (6 atoms, 14×14×14 k-mesh, 3 steps): 20 s on 16 vCPUs (AMD EPYC)"}], "GGAs": [{"method": "BLYP", "program": "our DFT code", "structure_from": "BLYP", "calculation": "small strains", "values": {"bulk modulus": 168, "isotropic shear modulus": 42.5, "isotropic Young's modulus": 117, "isotropic Poisson's ratio": 0.383, "elastic constant C₁₁": 219, "elastic constant C₁₂": 142, "elastic constant C₁₃": 142, "elastic constant C₃₃": 219, "elastic constant C₄₄": 45.4, "elastic constant C₆₆": 45.4}, "vCPU_hours": 0.14, "longest_run": "Our DFT code, BLYP relaxation in a fixed cell for the elastic constants (6 atoms, 13×13×13 k-mesh, 3 steps): 16 s on 16 vCPUs (AMD EPYC)"}, {"method": "PBE", "program": "our DFT code", "structure_from": "PBE", "calculation": "small strains", "values": {"bulk modulus": 180, "isotropic shear modulus": 55.6, "isotropic Young's modulus": 151, "isotropic Poisson's ratio": 0.36, "elastic constant C₁₁": 249, "elastic constant C₁₂": 146, "elastic constant C₁₃": 146, "elastic constant C₃₃": 249, "elastic constant C₄₄": 58.4, "elastic constant C₆₆": 58.4}, "vCPU_hours": 0.15, "longest_run": "Our DFT code, PBE relaxation in a fixed cell for the elastic constants (6 atoms, 14×14×14 k-mesh, 3 steps): 17 s on 16 vCPUs (AMD EPYC)"}, {"method": "PBEsol", "program": "our DFT code", "structure_from": "PBEsol", "calculation": "small strains", "values": {"bulk modulus": 194, "isotropic shear modulus": 56.5, "isotropic Young's modulus": 154, "isotropic Poisson's ratio": 0.367, "elastic constant C₁₁": 265, "elastic constant C₁₂": 159, "elastic constant C₁₃": 159, "elastic constant C₃₃": 265, "elastic constant C₄₄": 58.9, "elastic constant C₆₆": 58.9}, "vCPU_hours": 0.17, "longest_run": "Our DFT code, PBEsol relaxation in a fixed cell for the elastic constants (6 atoms, 14×14×14 k-mesh, 3 steps): 21 s on 16 vCPUs (AMD EPYC)"}, {"method": "revPBE", "program": "our DFT code", "structure_from": "revPBE", "calculation": "small strains", "values": {"bulk modulus": 173, "isotropic shear modulus": 55.7, "isotropic Young's modulus": 151, "isotropic Poisson's ratio": 0.355, "elastic constant C₁₁": 242, "elastic constant C₁₂": 139, "elastic constant C₁₃": 139, "elastic constant C₃₃": 242, "elastic constant C₄₄": 58.8, "elastic constant C₆₆": 58.8}, "vCPU_hours": 0.16, "longest_run": "Our DFT code, revPBE relaxation in a fixed cell for the elastic constants (6 atoms, 14×14×14 k-mesh, 3 steps): 19 s on 16 vCPUs (AMD EPYC)"}, {"method": "RPBE", "program": "our DFT code", "structure_from": "RPBE", "calculation": "small strains", "values": {"bulk modulus": 171, "isotropic shear modulus": 55.9, "isotropic Young's modulus": 151, "isotropic Poisson's ratio": 0.352, "elastic constant C₁₁": 239, "elastic constant C₁₂": 137, "elastic constant C₁₃": 137, "elastic constant C₃₃": 239, "elastic constant C₄₄": 59.2, "elastic constant C₆₆": 59.2}, "vCPU_hours": 0.11, "longest_run": "Our DFT code, RPBE relaxation in a fixed cell for the elastic constants (6 atoms, 13×13×13 k-mesh, 3 steps): 13 s on 16 vCPUs (AMD EPYC)"}], "GGAs with dispersion forces": [{"method": "BEEF-vdW", "program": "VASP 6.6.1", "structure_from": "BEEF-vdW", "calculation": "small strains", "values": {"bulk modulus": 179, "isotropic shear modulus": 55.1, "isotropic Young's modulus": 150, "isotropic Poisson's ratio": 0.36, "elastic constant C₁₁": 247, "elastic constant C₁₂": 146, "elastic constant C₁₃": 146, "elastic constant C₃₃": 247, "elastic constant C₄₄": 58.4, "elastic constant C₆₆": 58.4}}, {"method": "optB86b-vdW", "program": "VASP 6.6.1", "structure_from": "optB86b-vdW", "calculation": "small strains", "values": {"bulk modulus": 188, "isotropic shear modulus": 53.4, "isotropic Young's modulus": 146, "isotropic Poisson's ratio": 0.37, "elastic constant C₁₁": 254, "elastic constant C₁₂": 155, "elastic constant C₁₃": 155, "elastic constant C₃₃": 254, "elastic constant C₄₄": 56.0, "elastic constant C₆₆": 56.0}}, {"method": "optB88-vdW", "program": "VASP 6.6.1", "structure_from": "optB88-vdW", "calculation": "small strains", "values": {"bulk modulus": 184, "isotropic shear modulus": 48.7, "isotropic Young's modulus": 134, "isotropic Poisson's ratio": 0.378, "elastic constant C₁₁": 243, "elastic constant C₁₂": 154, "elastic constant C₁₃": 154, "elastic constant C₃₃": 243, "elastic constant C₄₄": 51.4, "elastic constant C₆₆": 51.4}}, {"method": "PBE+D3", "program": "our DFT code", "structure_from": "PBE+D3", "calculation": "small strains", "values": {"bulk modulus": 191, "isotropic shear modulus": 57.7, "isotropic Young's modulus": 157, "isotropic Poisson's ratio": 0.363, "elastic constant C₁₁": 263, "elastic constant C₁₂": 156, "elastic constant C₁₃": 156, "elastic constant C₃₃": 263, "elastic constant C₄₄": 60.7, "elastic constant C₆₆": 60.7}, "vCPU_hours": 0.16, "longest_run": "Our DFT code, PBE+D3 relaxation in a fixed cell for the elastic constants (6 atoms, 14×14×14 k-mesh, 3 steps): 18 s on 16 vCPUs (AMD EPYC)"}, {"method": "rev-vdW-DF2", "program": "VASP 6.6.1", "structure_from": "rev-vdW-DF2", "calculation": "small strains", "values": {"bulk modulus": 187, "isotropic shear modulus": 52.8, "isotropic Young's modulus": 145, "isotropic Poisson's ratio": 0.371, "elastic constant C₁₁": 252, "elastic constant C₁₂": 154, "elastic constant C₁₃": 154, "elastic constant C₃₃": 252, "elastic constant C₄₄": 55.3, "elastic constant C₆₆": 55.3}}, {"method": "revPBE+D3", "program": "our DFT code", "structure_from": "revPBE+D3", "calculation": "small strains", "values": {"bulk modulus": 194, "isotropic shear modulus": 59.8, "isotropic Young's modulus": 163, "isotropic Poisson's ratio": 0.36, "elastic constant C₁₁": 267, "elastic constant C₁₂": 157, "elastic constant C₁₃": 157, "elastic constant C₃₃": 267, "elastic constant C₄₄": 63.0, "elastic constant C₆₆": 63.0}, "vCPU_hours": 0.16, "longest_run": "Our DFT code, revPBE+D3 relaxation in a fixed cell for the elastic constants (6 atoms, 14×14×14 k-mesh, 3 steps): 20 s on 16 vCPUs (AMD EPYC)"}, {"method": "rVV10", "program": "VASP 6.6.1", "structure_from": "rVV10", "calculation": "small strains", "values": {"bulk modulus": 181, "isotropic shear modulus": 57.3, "isotropic Young's modulus": 156, "isotropic Poisson's ratio": 0.357, "elastic constant C₁₁": 252, "elastic constant C₁₂": 146, "elastic constant C₁₃": 146, "elastic constant C₃₃": 252, "elastic constant C₄₄": 60.4, "elastic constant C₆₆": 60.4}}, {"method": "vdW-DF-cx", "program": "VASP 6.6.1", "structure_from": "vdW-DF-cx", "calculation": "small strains", "values": {"bulk modulus": 192, "isotropic shear modulus": 54.7, "isotropic Young's modulus": 150, "isotropic Poisson's ratio": 0.37, "elastic constant C₁₁": 261, "elastic constant C₁₂": 158, "elastic constant C₁₃": 158, "elastic constant C₃₃": 261, "elastic constant C₄₄": 57.2, "elastic constant C₆₆": 57.2}}, {"method": "vdW-DF2", "program": "VASP 6.6.1", "structure_from": "vdW-DF2", "calculation": "small strains", "values": {"bulk modulus": 165, "isotropic shear modulus": 45.7, "isotropic Young's modulus": 125, "isotropic Poisson's ratio": 0.373, "elastic constant C₁₁": 220, "elastic constant C₁₂": 137, "elastic constant C₁₃": 137, "elastic constant C₃₃": 220, "elastic constant C₄₄": 48.9, "elastic constant C₆₆": 48.9}}, {"method": "vdW-DF3-opt2", "program": "VASP 6.6.1", "structure_from": "vdW-DF3-opt2", "calculation": "small strains", "values": {"bulk modulus": 189, "isotropic shear modulus": 52.9, "isotropic Young's modulus": 145, "isotropic Poisson's ratio": 0.372, "elastic constant C₁₁": 254, "elastic constant C₁₂": 156, "elastic constant C₁₃": 156, "elastic constant C₃₃": 254, "elastic constant C₄₄": 55.4, "elastic constant C₆₆": 55.4}}], "meta-GGAs": [{"method": "LAK", "program": "VASP 6.6.1", "structure_from": "LAK", "calculation": "small strains", "magnetic_order_of_its_ground_state": "antiferromagnetic", "qualified_as": {"elastic constant C₁₁": "in the listed cell's axes, as a mean over any domains of the calculated I4_122 structure", "elastic constant C₁₂": "in the listed cell's axes, as a mean over any domains of the calculated I4_122 structure", "elastic constant C₁₃": "in the listed cell's axes, as a mean over any domains of the calculated I4_122 structure", "elastic constant C₃₃": "in the listed cell's axes, as a mean over any domains of the calculated I4_122 structure", "elastic constant C₄₄": "in the listed cell's axes, as a mean over any domains of the calculated I4_122 structure", "elastic constant C₆₆": "in the listed cell's axes, as a mean over any domains of the calculated I4_122 structure"}, "values": {"bulk modulus": 81.9, "isotropic shear modulus": 54.4, "isotropic Young's modulus": 134, "isotropic Poisson's ratio": 0.228, "elastic constant C₁₁": 154, "elastic constant C₁₂": 46.1, "elastic constant C₁₃": 46.1, "elastic constant C₃₃": 154, "elastic constant C₄₄": 56.0, "elastic constant C₆₆": 56.0}, "notes_on_the_results": {"notes": ["Its relaxed structure has space group I4_122."]}}, {"method": "MS2", "program": "VASP 6.6.1", "structure_from": "MS2", "calculation": "small strains", "values": {"bulk modulus": 193, "isotropic shear modulus": 45.6, "isotropic Young's modulus": 127, "isotropic Poisson's ratio": 0.391, "elastic constant C₁₁": 241, "elastic constant C₁₂": 170, "elastic constant C₁₃": 170, "elastic constant C₃₃": 241, "elastic constant C₄₄": 54.0, "elastic constant C₆₆": 54.0}}, {"method": "OFR2", "program": "VASP 6.6.1", "structure_from": "OFR2", "calculation": "small strains", "values": {"bulk modulus": 195, "isotropic shear modulus": 60.3, "isotropic Young's modulus": 164, "isotropic Poisson's ratio": 0.36, "elastic constant C₁₁": 268, "elastic constant C₁₂": 158, "elastic constant C₁₃": 158, "elastic constant C₃₃": 268, "elastic constant C₄₄": 64.5, "elastic constant C₆₆": 64.5}}, {"method": "revTPSS", "program": "VASP 6.6.1", "structure_from": "revTPSS", "calculation": "small strains", "values": {"bulk modulus": 196, "isotropic shear modulus": 58.7, "isotropic Young's modulus": 160, "isotropic Poisson's ratio": 0.363, "elastic constant C₁₁": 267, "elastic constant C₁₂": 160, "elastic constant C₁₃": 160, "elastic constant C₃₃": 267, "elastic constant C₄₄": 62.6, "elastic constant C₆₆": 62.6}}, {"method": "r²SCAN", "program": "our DFT code", "structure_from": "r²SCAN", "calculation": "small strains", "magnetic_order_of_its_ground_state": "antiferromagnetic", "qualified_as": {"elastic constant C₁₁": "in the listed cell's axes, as a mean over any domains of the calculated I4_1/amd structure", "elastic constant C₁₂": "in the listed cell's axes, as a mean over any domains of the calculated I4_1/amd structure", "elastic constant C₁₃": "in the listed cell's axes, as a mean over any domains of the calculated I4_1/amd structure", "elastic constant C₃₃": "in the listed cell's axes, as a mean over any domains of the calculated I4_1/amd structure", "elastic constant C₄₄": "in the listed cell's axes, as a mean over any domains of the calculated I4_1/amd structure", "elastic constant C₆₆": "in the listed cell's axes, as a mean over any domains of the calculated I4_1/amd structure"}, "values": {"bulk modulus": 82.3, "isotropic shear modulus": 49.4, "isotropic Young's modulus": 123, "isotropic Poisson's ratio": 0.25, "elastic constant C₁₁": 153, "elastic constant C₁₂": 46.8, "elastic constant C₁₃": 46.8, "elastic constant C₃₃": 153, "elastic constant C₄₄": 49.2, "elastic constant C₆₆": 49.2}, "vCPU_hours": 4.0, "longest_run": "Our DFT code, r²SCAN relaxation in a fixed cell for the elastic constants (6 atoms, 13×13×13 k-mesh, spin-polarised, 3 steps): 5.7 min on 16 vCPUs (Intel Xeon)"}, {"method": "r²SCAN+D3", "program": "our DFT code", "structure_from": "r²SCAN+D3", "calculation": "small strains", "magnetic_order_of_its_ground_state": "antiferromagnetic", "qualified_as": {"elastic constant C₁₁": "in the listed cell's axes, as a mean over any domains of the calculated I4_1/amd structure", "elastic constant C₁₂": "in the listed cell's axes, as a mean over any domains of the calculated I4_1/amd structure", "elastic constant C₁₃": "in the listed cell's axes, as a mean over any domains of the calculated I4_1/amd structure", "elastic constant C₃₃": "in the listed cell's axes, as a mean over any domains of the calculated I4_1/amd structure", "elastic constant C₄₄": "in the listed cell's axes, as a mean over any domains of the calculated I4_1/amd structure", "elastic constant C₆₆": "in the listed cell's axes, as a mean over any domains of the calculated I4_1/amd structure"}, "values": {"bulk modulus": 72.9, "isotropic shear modulus": 59.0, "isotropic Young's modulus": 139, "isotropic Poisson's ratio": 0.181, "elastic constant C₁₁": 152, "elastic constant C₁₂": 33.6, "elastic constant C₁₃": 33.6, "elastic constant C₃₃": 152, "elastic constant C₄₄": 60.1, "elastic constant C₆₆": 60.1}, "vCPU_hours": 8.2, "longest_run": "Our DFT code, r²SCAN+D3 relaxation in a fixed cell for the elastic constants (12 atoms, 1,764 k-points, spin-polarised, 4 steps): 9.4 min on 16 vCPUs (AMD EPYC)", "notes_on_the_results": {"notes": ["Its relaxed structure has space group I4_1/amd, to within 0.1 Å."]}}, {"method": "r²SCAN+D4", "program": "our DFT code", "structure_from": "r²SCAN+D4", "calculation": "small strains", "magnetic_order_of_its_ground_state": "antiferromagnetic", "qualified_as": {"elastic constant C₁₁": "in the listed cell's axes, as a mean over any domains of the calculated I4_1/amd structure", "elastic constant C₁₂": "in the listed cell's axes, as a mean over any domains of the calculated I4_1/amd structure", "elastic constant C₁₃": "in the listed cell's axes, as a mean over any domains of the calculated I4_1/amd structure", "elastic constant C₃₃": "in the listed cell's axes, as a mean over any domains of the calculated I4_1/amd structure", "elastic constant C₄₄": "in the listed cell's axes, as a mean over any domains of the calculated I4_1/amd structure", "elastic constant C₆₆": "in the listed cell's axes, as a mean over any domains of the calculated I4_1/amd structure"}, "values": {"bulk modulus": 72.6, "isotropic shear modulus": 58.1, "isotropic Young's modulus": 138, "isotropic Poisson's ratio": 0.184, "elastic constant C₁₁": 151, "elastic constant C₁₂": 33.6, "elastic constant C₁₃": 33.6, "elastic constant C₃₃": 151, "elastic constant C₄₄": 59.0, "elastic constant C₆₆": 59.0}, "vCPU_hours": 8.7, "longest_run": "Our DFT code, r²SCAN+D4 relaxation in a fixed cell for the elastic constants (12 atoms, 1,521 k-points, spin-polarised, 4 steps): 12 min on 16 vCPUs (Intel Xeon)", "notes_on_the_results": {"notes": ["Its relaxed structure has space group I4_1/amd, to within 0.1 Å."]}}, {"method": "r²SCAN+rVV10", "program": "our DFT code", "structure_from": "r²SCAN+rVV10", "calculation": "small strains", "magnetic_order_of_its_ground_state": "antiferromagnetic", "qualified_as": {"elastic constant C₁₁": "in the listed cell's axes, as a mean over any domains of the calculated I4_1/amd structure", "elastic constant C₁₂": "in the listed cell's axes, as a mean over any domains of the calculated I4_1/amd structure", "elastic constant C₁₃": "in the listed cell's axes, as a mean over any domains of the calculated I4_1/amd structure", "elastic constant C₃₃": "in the listed cell's axes, as a mean over any domains of the calculated I4_1/amd structure", "elastic constant C₄₄": "in the listed cell's axes, as a mean over any domains of the calculated I4_1/amd structure", "elastic constant C₆₆": "in the listed cell's axes, as a mean over any domains of the calculated I4_1/amd structure"}, "values": {"bulk modulus": 73.4, "isotropic shear modulus": 58.9, "isotropic Young's modulus": 139, "isotropic Poisson's ratio": 0.184, "elastic constant C₁₁": 152, "elastic constant C₁₂": 34.1, "elastic constant C₁₃": 34.1, "elastic constant C₃₃": 152, "elastic constant C₄₄": 60.0, "elastic constant C₆₆": 60.0}, "vCPU_hours": 13, "longest_run": "Our DFT code, r²SCAN+rVV10 relaxation in a fixed cell for the elastic constants (12 atoms, 1,521 k-points, spin-polarised, 4 steps): 13 min on 16 vCPUs (Intel Xeon)", "notes_on_the_results": {"notes": ["Its relaxed structure has space group I4_1/amd, to within 0.1 Å."]}}, {"method": "r²SCAN, Reuss's bound at 300 K", "program": "Our DFT code; the learned potential PET-OMat", "structure_from": "r²SCAN", "calculation": "quasi-harmonic phonons", "magnetic_order_of_its_ground_state": "antiferromagnetic", "notes": ["Learned potentials only chose its wavevectors and screened its stability."], "values": {"bulk modulus": 79.8}, "details": {"bulk modulus": "and 81.7 at 0 K without vibrations"}, "vCPU_hours": 12, "longest_run": "Our DFT code, r²SCAN single point (24 atoms, 80 k-points, spin-polarised): 3.1 min on 16 vCPUs (Intel Xeon)"}], "hybrid functionals": [{"method": "B3LYP", "program": "our DFT code", "structure_from": "B3LYP", "calculation": "small strains in a hybrid", "magnetic_order_of_its_ground_state": "antiferromagnetic", "notes": ["With unscreened exchange a metal's shear constants may be further off.", "Those differ slightly, which adds to the error of any difference between the runs, and can by itself fail a check."], "caution": "Some of these results are doubtful; see the notes after them.", "values": {"bulk modulus": 84.1, "isotropic shear modulus": 39.4, "isotropic Young's modulus": 102, "isotropic Poisson's ratio": 0.297, "elastic constant C₁₁": 176, "elastic constant C₁₂": 44.8, "elastic constant C₁₃": 41.6, "elastic constant C₃₃": 151, "elastic constant C₄₄": 26.4, "elastic constant C₆₆": 34.0}, "details": {"elastic constant C₁₁": "with a, b and c as the axes of 5.54, 5.54 and 7.06 Å of the calculated I4_1/amd cell", "elastic constant C₁₂": "with a, b and c as the axes of 5.54, 5.54 and 7.06 Å of the calculated I4_1/amd cell", "elastic constant C₁₃": "with a, b and c as the axes of 5.54, 5.54 and 7.06 Å of the calculated I4_1/amd cell", "elastic constant C₃₃": "with a, b and c as the axes of 5.54, 5.54 and 7.06 Å of the calculated I4_1/amd cell", "elastic constant C₄₄": "with a, b and c as the axes of 5.54, 5.54 and 7.06 Å of the calculated I4_1/amd cell", "elastic constant C₆₆": "with a, b and c as the axes of 5.54, 5.54 and 7.06 Å of the calculated I4_1/amd cell"}, "vCPU_hours": 28, "longest_run": "Our DFT code, B3LYP relaxation in a fixed cell for the elastic constants (6 atoms, 5×5×5 k-mesh, spin-polarised, 4 steps): 10 min on 16 vCPUs (Intel Xeon)", "notes_on_the_results": {"notes": ["Our DFT code strained the relaxed crystal in B3LYP. Its largest moment is 3.25 μB. Its stresses are corrected for a coarse k-mesh by runs of r²SCAN.", "r²SCAN has next to no gap there, so that correction is rough.", "With 216 k-points on the coarse mesh in place of 125, the bulk and shear moduli are 83.8 and 42.5 GPa, and single strains' stiffnesses move by up to 10%."]}}, {"method": "HSEsol", "program": "our DFT code", "structure_from": "HSEsol", "calculation": "small strains in a hybrid", "magnetic_order_of_its_ground_state": "antiferromagnetic", "qualified_as": {"elastic constant C₁₁": "in the listed cell's axes, as a mean over any domains of the calculated I4_1/amd structure", "elastic constant C₁₂": "in the listed cell's axes, as a mean over any domains of the calculated I4_1/amd structure", "elastic constant C₁₃": "in the listed cell's axes, as a mean over any domains of the calculated I4_1/amd structure", "elastic constant C₃₃": "in the listed cell's axes, as a mean over any domains of the calculated I4_1/amd structure", "elastic constant C₄₄": "in the listed cell's axes, as a mean over any domains of the calculated I4_1/amd structure", "elastic constant C₆₆": "in the listed cell's axes, as a mean over any domains of the calculated I4_1/amd structure"}, "notes": ["Those differ slightly, which adds to the error of any difference between the runs, and can by itself fail a check."], "caution": "Some of these results are doubtful; see the notes after them.", "values": {"bulk modulus": 93.1, "isotropic shear modulus": 44.7, "isotropic Young's modulus": 116, "isotropic Poisson's ratio": 0.293, "elastic constant C₁₁": 165, "elastic constant C₁₂": 58.2, "elastic constant C₁₃": 58.2, "elastic constant C₃₃": 165, "elastic constant C₄₄": 42.4, "elastic constant C₆₆": 42.4}, "vCPU_hours": 17, "longest_run": "Our DFT code, HSEsol single point for the elastic constants (6 atoms, 6×6×6 k-mesh, spin-polarised): 12 min on 16 vCPUs (AMD EPYC)", "notes_on_the_results": {"notes": ["Our DFT code strained the relaxed crystal in HSEsol. Its largest moment is 3.29 μB. Its stresses are corrected for a coarse k-mesh by runs of r²SCAN.", "r²SCAN has next to no gap there, so that correction is rough.", "With 216 k-points on the coarse mesh in place of 125, the bulk and shear moduli are 93.2 and 45.8 GPa, and single strains' stiffnesses move by up to 4%."]}}]}, "without_a_value": [{"methods": ["AFQMC on the volume, on r²SCAN in our DFT code"], "why": "Our set-up doesn't run it: As it's set up here, AFQMC walks closed shells at one k-point, so it takes only an insulator without moments, and this crystal isn't one."}, {"methods": ["small strains, on AM05 in VASP"], "why": "Our set-up doesn't run it: It has no ground state to start from. The electrons did not reach self-consistency."}, {"methods": ["small strains, on r²SCAN in VASP"], "why": "It ran, and gave no value of this that we count. Its report says: Stiffness: no reliable result. A strained cell lies 1.7 meV per atom lower than it would if its stress were linear in the strain, so the stresses give no reliable elastic constants. That can happen where a strain lets an open shell's orbitals or spins settle into another state, or where the crystal is near an instability."}, {"methods": ["small strains, on PBE+U in our DFT code"], "why": "Our set-up doesn't run it: It has no ground state to start from. PBE+U's Hubbard U and elements' energies were fitted to oxides, and don't hold in an alloy."}, {"methods": ["small strains in HSE06, on HSE06 in our DFT code"], "why": "It ran, and gave no value of this that we count. Its report says: There are no reliable elastic constants in HSE06. A strained cell lies 2.1 meV per atom lower than it would if its stress were linear in the strain, so the stresses give no reliable elastic constants. That can happen where a strain lets an open shell's orbitals or spins settle into another state, or where the crystal is near an instability."}, {"methods": ["small strains in HSE06, on HSE06+D3 in our DFT code"], "why": "It ran, and gave no value of this that we count. Its report says: Stiffness: a strain of about 2% moves atoms by up to 0.34 Å, too far for the stresses to be taken as linear in it, so there are no reliable elastic constants. In a metal, that may come from the hybrid's coarse k-mesh."}, {"methods": ["small strains in a hybrid, on PBE0 in our DFT code"], "why": "It ran, and gave no value of this that we count. Its report says: There are no reliable elastic constants in PBE0. A strained cell lies 5.3 meV per atom lower than it would if its stress were linear in the strain, so the stresses give no reliable elastic constants. That can happen where a strain lets an open shell's orbitals or spins settle into another state, or where the crystal is near an instability."}, {"methods": ["small strains in a hybrid, on r²SCANh in our DFT code"], "why": "It ran, and gave no value of this that we count. Its report says: There are no reliable elastic constants in r²SCANh. A strained cell lies 1.2 meV per atom lower than it would if its stress were linear in the strain, so the stresses give no reliable elastic constants. That can happen where a strain lets an open shell's orbitals or spins settle into another state, or where the crystal is near an instability."}, {"methods": ["small strains in a hybrid, on r²SCAN0 in our DFT code"], "why": "It ran, and gave no value of this that we count. Its report says: There are no reliable elastic constants in r²SCAN0. A strained cell lies 1.9 meV per atom lower than it would if its stress were linear in the strain, so the stresses give no reliable elastic constants. That can happen where a strain lets an open shell's orbitals or spins settle into another state, or where the crystal is near an instability."}, {"methods": ["quasi-harmonic phonons (functional: PBEsol), on r²SCAN in our DFT code"], "why": "It ran, and gave no value of this that we count."}, {"methods": ["quasi-harmonic phonons in a learned potential (potential: PET-MAD), on r²SCAN in our DFT code"], "why": "Our set-up doesn't run it: PET-MAD learned from calculations without spin."}, {"methods": ["quasi-harmonic phonons in a learned potential (potential: PET-OMAD), on r²SCAN in our DFT code"], "why": "Our set-up doesn't run it: PET-OMAD learned from calculations without spin."}, {"methods": ["small strains, on SCAN in VASP"], "why": "It ran, and gave no value of this that we count. Its report says: Stiffness: no reliable result. A strained cell lies 1.9 meV per atom lower than it would if its stress were linear in the strain, so the stresses give no reliable elastic constants. That can happen where a strain lets an open shell's orbitals or spins settle into another state, or where the crystal is near an instability."}, {"methods": ["the RPA on the bulk modulus, on r²SCAN in our DFT code"], "why": "Our set-up doesn't run it: As it's set up here, it takes no magnet with little or no gap. In our tests two programs' moduli differed by 10% for Ni and for FePt, and by 20% for Fe. That goes by its ground state in r²SCAN, and not by the real crystal."}], "notes_on_the_results": {"notes_on_several_methods": [{"methods": ["PET-OMat, Reuss's bound at 300 K, on a structure that the potential relaxed and DFT didn't", "r²SCAN", "r²SCAN, Reuss's bound at 300 K", "B3LYP", "HSEsol"], "note": "Its relaxed structure has space group I4_1/amd."}]}}